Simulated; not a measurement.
{"series": "Knocking H, kicked with any ligands of its own, off bare Ge(100), with buckled dimers (p(2×2)), along the normal, after a modification (6 in the cell, or 4.7 per nm²)", "what_changes": "the modifier, and with it the site", "about": "These values are gathered from the members' own records, and the series may have further members that aren't given here. A pair of members is compared in the methods that have both. The methods disagree on it if two put it in opposite orders, each by more than any stated margin, and it's otherwise too close to tell if one is within that margin. Signs are counted likewise. A percentage is null where the mean size is within the margin. Agreement between methods doesn't show that they're right.", "quantities": [{"quantity": "the least kick that takes it off, in eV", "methods_and_checks": ["Molecular dynamics in r²SCAN in VASP, on few k-points, with each threshold found to within 3%. Where surfaces are compared, each has one site, chosen for its few bonds to the host, and beside a foreign atom if any is. It needn't be the easiest site. A group's atoms all get the same velocity, and the threshold for a recoil of just one of them could be quite different. A sample was searched again in other functionals. Three thresholds in r²SCAN were checked against electron-beam damage. A threshold's largest part is the energy to free an atom, which was checked by 24 elements' cohesive energies, without zero-point or spin–orbit terms. In r²SCAN those are a mean of 0.36 eV (6%) off, and the differences between elements 0.51 eV (25%), of which 94% have the right sign. The three thresholds meet the marks that were set beforehand, but those differences miss theirs, of 20%, so a comparison between elemental solids is rough."], "members": [{"member": "added HCl: H from atom 81, with 1 bond to Ge", "r²SCAN": 3.29, "PBEsol": 3.28, "RPBE": 3.01}, {"member": "added HF: H from atom 54, with 1 bond to Ge", "r²SCAN": 3.3}]}, {"quantity": "the frozen removal energy, in eV", "methods_and_checks": ["In VASP, on few k-points. The energy to take the kicked atoms far away with every atom frozen, theirs and the slab's, as single points on the r²SCAN structure. The slab and the free atoms are each neutral, and each the lowest that a few starting spins led to. The other methods start from r²SCAN's electronic states, and only rVV10 has long-range dispersion. Nothing relaxes, so it's more than a desorption energy. It can't be measured."], "members": [{"member": "added HCl: H from atom 81, with 1 bond to Ge", "r²SCAN": 3.25, "r²SCAN+rVV10": 3.27, "PBEsol": 3.24, "RPBE": 3.01, "HSE06": 3.23}, {"member": "added HF: H from atom 54, with 1 bond to Ge", "r²SCAN": 3.28, "r²SCAN+rVV10": 3.3, "PBEsol": 3.22, "RPBE": 3.02, "HSE06": 3.25}], "agreement": {"margin": 0.1, "all methods": {"on_each_member's_sign": {"agree": 2, "disagree": 0}, "on_each_pair's_order": {"agree": 0, "disagree": 0, "too_close_to_tell": 1}}, "r²SCAN+rVV10 against r²SCAN": {"on_each_member's_sign": {"agree": 2, "disagree": 0}, "on_each_pair's_order": {"agree": 0, "disagree": 0, "too_close_to_tell": 1}, "mean_difference": 0.02, "mean_absolute_difference_as_percent_of_the_mean_size": 0.6, "mean_absolute_difference_in_changes_between_members_as_percent_of_their_mean_size": null}, "PBEsol against r²SCAN": {"on_each_member's_sign": {"agree": 2, "disagree": 0}, "on_each_pair's_order": {"agree": 0, "disagree": 0, "too_close_to_tell": 1}, "mean_difference": -0.035, "mean_absolute_difference_as_percent_of_the_mean_size": 1.1, "mean_absolute_difference_in_changes_between_members_as_percent_of_their_mean_size": null}, "RPBE against r²SCAN": {"on_each_member's_sign": {"agree": 2, "disagree": 0}, "on_each_pair's_order": {"agree": 0, "disagree": 0, "too_close_to_tell": 1}, "mean_difference": -0.25, "mean_absolute_difference_as_percent_of_the_mean_size": 7.7, "mean_absolute_difference_in_changes_between_members_as_percent_of_their_mean_size": null}, "HSE06 against r²SCAN": {"on_each_member's_sign": {"agree": 2, "disagree": 0}, "on_each_pair's_order": {"agree": 0, "disagree": 0, "too_close_to_tell": 1}, "mean_difference": -0.025, "mean_absolute_difference_as_percent_of_the_mean_size": 0.8, "mean_absolute_difference_in_changes_between_members_as_percent_of_their_mean_size": null}}}]}